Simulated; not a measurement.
{"formula": "Ca2Cu4ZnGe3", "space_group": "P-4m2", "property": "relaxed structure and formation energy", "method": {"name": "r²SCAN", "program": "dft", "known_error": "On alloys and other crystals with few anions or none in our tests, it missed measured formation enthalpies by 0.05 eV per atom and volumes by 1.5% on average. Its competing phases and elements may have used any of our builds. Put on one zero, their energies agreed within 0.13 meV per atom in nine of ten, but about one magnetic run in fifty ended in another state."}, "notes": ["A learned potential took the relaxation's first steps, and DFT finished it. No distortion of lower symmetry was looked for, except any that an order of spins or orbitals brings, so the crystal may be unstable against one.", "The hull is built from a list of measured and predicted phases of these elements, in the same method. Most of those were relaxed by a learned potential and then loosely by DFT, which in a few left the potential's cell as it was.", "In our tests the cohesive energies of 22 transition metals missed by 0.4 eV per atom on average, and a compound carries its elements' errors in proportion.", "The states at the Fermi level are averaged over about 0.1 eV.", "A label such as Cu1 counts that element's sites, in the structure's order.", "The formation energy is relative to fcc Ca, fcc Cu, hcp Zn and diamond Ge.", "Our list of phases has no other structure of this formula, so none was compared."], "structure": {"cell": {"a": 4.116, "c": 10.084}, "sites": [["Ca", "2g", 0, 0.5, 0.2451], ["Cu", "1a", 0, 0, 0], ["Cu", "1b", 0.5, 0.5, 0], ["Cu", "2g", 0, 0.5, 0.6324], ["Zn", "1c", 0.5, 0.5, 0.5], ["Ge", "1d", 0, 0, 0.5], ["Ge", "2g", 0, 0.5, 0.8687]], "relaxed_in": "r²SCAN", "before_relaxation": {"source": "a calculated one from the Alexandria database", "space_group": "P-4m2", "cell": {"a": 4.189, "c": 10.042}, "sites": [["Ca", "2g", 0, 0.5, 0.2437], ["Cu", "1a", 0, 0, 0], ["Cu", "1b", 0.5, 0.5, 0], ["Cu", "2g", 0, 0.5, 0.6324], ["Zn", "1c", 0.5, 0.5, 0.5], ["Ge", "1d", 0, 0, 0.5], ["Ge", "2g", 0, 0.5, 0.8698]]}}, "values": {"formation_energy_eV_per_atom": -0.361, "energy_above_hull_meV_per_atom": 34, "cohesive_energy_eV_per_atom": 3.65, "band_gap_eV": 0.0, "states_at_fermi_level_per_eV_per_atom": 0.39, "unenhanced_sommerfeld_coefficient_mJ_per_K2_per_mol_of_atoms": 0.92, "density_g_per_cm3": 6.0, "volume_Å3_per_atom": 17.08, "magnetic_order": "none", "dimensions_of_bonding": 3, "is_polar": false, "nearest_neighbours_Å": {"Cu–Ge": 2.38, "Cu–Zn": 2.45, "Ca–Ge": 3.13}, "neighbours": {"Ca": "6 Ge (4 at 3.13 and 2 at 3.29 Å), 8 Cu (4 at 3.16 and 4 at 3.22 Å) and 2 Zn at 3.29 Å [1 more Ge at 3.80 Å]", "Cu1 and Cu2": "4 Ge at 2.45 Å, 4 Cu at 2.91 Å and 4 Ca at 3.22 Å", "Cu3": "3 Ge (1 at 2.38 and 2 at 2.45 Å), 2 Zn at 2.45 Å and 4 Ca at 3.16 Å", "Zn": "4 Cu at 2.45 Å, 4 Ge at 2.91 Å and 4 Ca at 3.29 Å [distorted cuboctahedron]", "Ge1": "4 Cu at 2.45 Å, 4 Zn at 2.91 Å and 4 Ca at 3.29 Å [distorted cuboctahedron]", "Ge2": "5 Cu (1 at 2.38 and 4 at 2.45 Å) and 4 Ca at 3.13 Å"}, "shortest_distances_of_other_pairs_Å": {"Ge–Ge": 3.94}, "lowest_mixture_of_other_formulas": [{"formula": "CaCu2Ge2", "space_group": "I4/mmm", "share_of_atoms": 0.5, "formation_energy_eV_per_atom": -0.414, "structure_is_from": "the Materials Project"}, {"formula": "CaZnGe", "space_group": "P6_3/mmc", "share_of_atoms": 0.3, "formation_energy_eV_per_atom": -0.624, "structure_is_from": "the Materials Project"}, {"formula": "Cu", "share_of_atoms": 0.2}], "energy_above_that_mixture_meV_per_atom": 34}, "notes_on_the_results": {"notes": ["No lower state came from starting with parallel spins."]}, "run_times": {"relaxation_and_ground_state": ["The learned potential PET-MAD, first guess at the structure, which DFT may not use (10 atoms): 11 s on 4 vCPUs (AMD EPYC).", "r²SCAN single point, 5 runs (10 atoms): from 16 s (64 k-points, spin-polarised) to 37 s (576 k-points) on 4 vCPUs (AMD EPYC), summing to 1.9 min.", "r²SCAN relaxation (10 atoms, 256 k-points, 5 steps): 14 s on 16 vCPUs (AMD EPYC).", "r²SCAN single point with band energies (10 atoms, 256 k-points, bands at 144 k-points): 15 s on 16 vCPUs (AMD EPYC).", "Together these used 16 vCPU-minutes."]}}